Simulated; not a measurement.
{"formula": "Na2InMoF8", "space_group": "Cmmm", "property": "magnetic ground state among collinear orders", "method": {"name": "r²SCAN+U (U = 2.7 eV on Mo)", "program": "dft", "known_error": "On oxides and halides with a U in our tests, it told rightly whether a magnet has a net moment or is an antiferromagnet in 158 of 184, missed measured ordered moments by 0.3 μB on average, and gave an order to 10 of 11 that really have none. Its competing phases and elements may have used any of our builds. Put on one zero, their energies agreed within 0.13 meV per atom in nine of ten, but about one magnetic run in fifty ended in another state."}, "notes": ["The moments are spins alone, and a site's is that within a sphere whose radius is about 0.4 of its atom's shortest bond. That holds only a third to three quarters of a 4d or 5d ion's spin.", "A label such as F2 counts that element's sites, in the structure's order.", "The gap in r²SCAN+U may be too narrow, but a U on Mo or W can also open a gap in a crystal that is really a metal."], "caution": "Some of these results are doubtful; see the notes after them.", "structure": {"cell": {"a": 7.009, "b": 7.2, "c": 6.728}, "sites": [["Na", "4k", 0, 0, 0.2527], ["In", "2b", 0.5, 0, 0], ["Mo", "2c", 0.5, 0, 0.5], ["F", "4g", 0.2123, 0, 0], ["F", "4h", 0.211, 0, 0.5], ["F", "8n", 0, 0.32, 0.2533]], "relaxed_in": "r²SCAN+U (U = 2.7 eV on Mo)", "starting_structure": "a calculated one from the Alexandria database"}, "values": {"magnetic_order": "ferromagnetic", "kind_of_order_is_decided_in_this_method": false, "net_moment_μB_per_formula_unit": 3.0, "magnetisation_T": 0.21, "site_moments_μB": {"Mo": 1.7, "F2": 0.04}, "list_of_orders": [{"order": "spins opposed in none of the Mo–Mo pairs at 5.02 Å and all at 6.73 Å", "energy_meV_per_magnetic_atom": -0.1}, {"order": "parallel spins", "energy_meV_per_magnetic_atom": 0}, {"order": "spins opposed in half of the Mo–Mo pairs at 5.02 Å and all at 6.73 Å", "energy_meV_per_magnetic_atom": 0.0}, {"order": "spins opposed in half of the Mo–Mo pairs at 5.02 Å and none at 6.73 Å", "energy_meV_per_magnetic_atom": 0.1}, {"order": "spins opposed in all of the Mo–Mo pairs at 5.02 Å and all at 6.73 Å", "energy_meV_per_magnetic_atom": 0.2}]}, "ground_state": {"method": "r²SCAN+U", "program": "dft", "energy_above_hull_meV_per_atom": 18}, "notes_on_the_results": {"notes": ["By their coarse meshes of k-points, the list's energies can be several meV off.", "The lowest orders that were compared lie within 1 meV per magnetic atom of each other, so in this method the crystal would order only below about 10 K, if at all, unless other pairs of spins couple more strongly.", "The magnetic order is undecided, since the lowest states are too close to rank with confidence. One of them has opposed spins and no net moment, and the values are for another.", "No state is clearly lower than this one, of those found from seven collinear starts. The list's distances and energies, per Mo, are from rougher runs with fewer k-points, on the structure relaxed from parallel spins. With the full k-points, and relaxed only where that promised a gain, the best other state lies 0.1 meV per Mo lower. That is so slight that parallel spins are shown by convention. In the rougher runs, an opposed order at +0.2 meV per Mo has a gap in r²SCAN+U that is 0.10 eV wider than parallel spins'. The list leaves out further states, from +0.3 up."]}}